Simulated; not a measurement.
{"formula": "CsNaAsH", "space_group": "P3m1", "property": "effective masses", "method": {"name": "r²SCAN+rVV10 without spin–orbit coupling or phonons, as the bare bands' conductivity masses, averaged over each edge's carriers at 300 K", "program": "The DFT code and BoltzTraP2 26.3.1", "known_error": "In our tests against HSE06 with spin–orbit coupling, r²SCAN's mean masses were 8% off for the electrons of 12 semiconductors and 13% off for the holes of nine, which were mostly too light."}, "notes": ["A carrier's mass is the harmonic mean over directions.", "The distance to the next band is the least at one k-point, among the states within 0.1 eV of the edge.", "Spin–orbit coupling splits a degenerate valence top, and can make the holes' density-of-states mass lighter.", "The remaining notes are on the crystal's structure and ground state.", "The gap in r²SCAN+rVV10 is typically 20 to 30% too narrow, by our tests."], "structure": {"cell": {"a": 5.201, "c": 4.843}, "sites": [["Cs", "1a", 0, 0, 0], ["Na", "1b", "1/3", "2/3", 0.4957], ["As", "1c", "2/3", "1/3", 0.4945], ["H", "1c", "2/3", "1/3", 0.8126]], "relaxed_in": "r²SCAN+rVV10", "starting_structure": "a calculated one from the Alexandria database"}, "values": {"electron_mass_mₑ": 0.31, "electron_masses_by_direction_mₑ": {"in the ab plane": 0.28, "along c": 0.42}, "electron_density_of_states_mass_mₑ": 0.3, "effective_density_of_conduction_states_at_300_K_per_cm3": 4.2e+18, "conduction_bottom_at": "Γ", "distance_to_the_next_conduction_band_eV": 1.15, "hole_mass_mₑ": 1.9, "hole_masses_by_direction_mₑ": {"in the ab plane": 1.5, "along c": 5.4}, "hole_density_of_states_mass_mₑ": 3.4, "effective_density_of_valence_states_at_300_K_per_cm3": 1.6e+20, "valence_top_at": "A", "distance_to_the_next_valence_band_eV": 0.0}, "ground_state": {"method": "r²SCAN+rVV10", "program": "dft", "energy_above_hull_meV_per_atom": 0, "magnetic_order": "none"}, "notes_on_the_results": {"notes": ["Two bands meet at the valence top, to within 5 meV."]}, "run_times": {"this_property": ["r²SCAN+rVV10 single point with band energies, 5 runs (4 atoms, 5×5×5 k-mesh): from 6 s (bands at 70 k-points) to 27 s (bands at 320 k-points) on 4 vCPUs (Intel Xeon), summing to 72 s.", "BoltzTraP2, band interpolation and Boltzmann transport (4 atoms, 3 bands, 557 irreducible k-points): 10 s on 4 vCPUs (AMD EPYC).", "Together these used 5.5 vCPU-minutes."]}}